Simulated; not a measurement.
{"formula": "ZrGa3Al2", "space_group": "Cmmm", "property": "Bader charges", "method": {"name": "r²SCAN, with Bader's analysis of the density", "program": "our DFT code", "known_error": "In our tests on over 100 crystals, our DFT code's and VASP's mean charges of an element differed by 0.01 e in the median, and by about 0.3 e at most, in perchlorates, where our DFT code's match a calculation with all the electrons."}, "notes": ["A Bader charge is not an oxidation state: in a salt it's usually smaller, and in an alloy it also counts how the atoms share the space.", "Our own script averages the atoms' charges, and gives any maximum of the density on a bond between two like atoms of a non-metal or metalloid to those atoms.", "Electrons between the atoms, as in an electride, count as an atom's unless the density has a maximum there."], "values": {"mean_charges_e": {"Zr": 1.16, "Ga": -0.75, "Al": 0.55}, "mean_basin_volumes_Å3": {"Zr": 15.4, "Ga": 19.5, "Al": 13.8}}, "structure": {"cell": {"a": 4.009, "b": 13.027, "c": 3.887}, "sites": [["Zr", "2a", 0, 0, 0], ["Ga", "2c", 0.5, 0, 0.5], ["Ga", "4j", 0, 0.1727, 0.5], ["Al", "4i", 0, 0.3327, 0]], "relaxed_in": "r²SCAN", "starting_structure": "a calculated one from the Alexandria database"}, "ground_state": {"method": "r²SCAN", "program": "our DFT code", "energy_above_hull_meV_per_atom": 131, "magnetic_order": "none"}, "run_times": {"this_property": ["Our DFT code, r²SCAN single point with Bader charges (6 atoms, 864 k-points): 31 s on 4 vCPUs (Intel Xeon)."]}}